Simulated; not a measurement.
{"formula": "CaCl2·6H2O", "space_group": "P321", "property": "Seebeck coefficient against doping and temperature", "of": {"carriers": "electrons"}, "method": {"name": "Boltzmann equation at a constant relaxation time, on r²SCAN's bands with spin–orbit coupling and without rVV10", "program": "The DFT code and BoltzTraP2 26.3.1", "known_error": "In our only tests with gaps over 1 eV in r²SCAN, on three oxides and TiCoSb, whose gaps reach 2.2 eV, it fell short of all 14 measured coefficients, typically by a third."}, "notes": ["BoltzTraP2 interpolated the bands from 78 k-points that symmetry leaves distinct, and misses further points near the edges by about 1 meV.", "Each mass is that of one parabolic band with as many electrons and the same conductivity or Seebeck coefficient.", "The values without an axis are for grains of all orientations side by side.", "While one sign of carrier conducts, the coefficient depends on how the relaxation time changes with energy, and not on its length. The second set of values has scattering in proportion to the density of states, which in doped crystals missed measurements by more, nearly always falling short, and sometimes had the wrong sign.", "The highest power factor is sought among the dopings of 10¹⁷ to 10²¹ per cm³ that give the coefficient the carriers' own sign, and leave the Fermi level within 0.5 eV of the gap.", "Doping only moves the Fermi level in the static crystal's bands, which is crude at 10²¹ per cm³. Phonon drag and polarons are left out, and whether the crystal can be so doped or so heated isn't calculated.", "The remaining notes are on the crystal's structure and ground state.", "The gap in r²SCAN+rVV10 is typically 20 to 30% too narrow, by our tests."], "caution": "Some of these results are doubtful; see the notes after them.", "values": {"net_doping_per_cm3": [1e+18, 1e+19, 1e+20, 1e+21], "seebeck_coefficient_microvolt_per_K": {"300 K": [-394, -204, -64, null], "600 K": [-485, -290, -118, null], "900 K": [-538, -342, -159, null]}, "seebeck_coefficient_with_scattering_by_density_of_states_microvolt_per_K": {"300 K": [-345, -162, -41, null], "600 K": [-436, -242, -82, null], "900 K": [-488, -292, -116, null]}, "seebeck_coefficient_by_axis_microvolt_per_K": {"a": {"300 K": [-394, -204, -64, null], "600 K": [-485, -289, -118, null], "900 K": [-538, -342, -159, null]}, "c": {"300 K": [-394, -205, -64, null], "600 K": [-485, -290, -118, null], "900 K": [-538, -342, -159, null]}}, "conductivity_over_relaxation_time_1e18_per_ohm_m_s": {"300 K": [0.06, 0.59, 5.7, null], "600 K": [0.058, 0.58, 5.6, null], "900 K": [0.057, 0.56, 5.5, null]}, "conductivity_over_relaxation_time_by_axis_1e18_per_ohm_m_s": {"a": {"300 K": [0.06, 0.6, 5.7, null], "600 K": [0.059, 0.58, 5.6, null], "900 K": [0.057, 0.57, 5.5, null]}, "c": {"300 K": [0.059, 0.59, 5.6, null], "600 K": [0.057, 0.57, 5.5, null], "900 K": [0.056, 0.55, 5.4, null]}}, "fermi_level_above_the_conduction_band_bottom_eV": {"300 K": [-0.05, 0.02, 0.16, null], "600 K": [-0.16, -0.04, 0.15, null], "900 K": [-0.29, -0.11, 0.12, null]}, "conductivity_mass_in_electron_masses": {"300 K": [0.47, 0.47, 0.5, null], "600 K": [0.48, 0.49, 0.5, null], "900 K": [0.5, 0.5, 0.51, null]}, "seebeck_mass_in_electron_masses": {"300 K": [0.46, 0.46, 0.47, null], "600 K": [0.47, 0.47, 0.47, null], "900 K": [0.47, 0.47, 0.48, null]}, "highest_power_factor_over_relaxation_time_1e10_W_per_m_K2_s": {"300 K": 2.8, "600 K": 7.8, "900 K": 14}, "doping_at_that_power_factor_per_cm3": {"300 K": 3e+19, "600 K": 8e+19, "900 K": 1e+20}, "seebeck_coefficient_at_that_power_factor_microvolt_per_K": {"300 K": -130, "600 K": -132, "900 K": -136}, "gap_of_these_bands_eV": 5.56}, "structure": {"cell": {"a": 7.796, "c": 3.835}, "sites": [["Ca", "1a", 0, 0, 0], ["O", "3e", 0.3126, 0, 0], ["O", "3f", 0.7867, 0, 0.5], ["H", "6g", 0.0997, 0.4374, 0.8975], ["H", "6g", 0.1137, 0.7674, 0.4731], ["Cl", "2d", "1/3", "2/3", 0.5659]], "relaxed_in": "r²SCAN+rVV10", "starting_structure": "a measured one from the Crystallography Open Database"}, "ground_state": {"method": "r²SCAN+rVV10", "program": "dft", "energy_above_hull_meV_per_atom": 0, "magnetic_order": "none"}, "notes_on_the_results": {"notes": ["The bands have a gap of 5.56 eV, against a gap of 5.56 eV without spin–orbit coupling.", "Within 0.3 eV of their bottom, the conduction bands have minima at Γ (one valley).", "A null Seebeck coefficient at one doping is where the Fermi level would lie over 0.5 eV beyond the gap, which wasn't calculated."]}, "run_times": {"this_property": ["r²SCAN single point, 2 runs (21 atoms): 7 s (45 k-points) and 17 s (250 k-points) on 4 vCPUs (AMD EPYC).", "r²SCAN single point with band energies (21 atoms, 45 k-points, bands at 65 k-points): 8 s on 16 vCPUs (AMD EPYC).", "r²SCAN single point with band energies (21 atoms, 45 k-points, bands at 3 k-points): 9 s on 4 vCPUs (AMD EPYC).", "r²SCAN+SOC single point with band energies, 3 runs (21 atoms, 45 k-points): from 8 s (bands at 4 k-points) to 23 s (bands at 68 k-points) on 16 vCPUs (AMD EPYC), summing to 52 s.", "BoltzTraP2, band interpolation and Boltzmann transport (21 atoms, 20 bands, 78 irreducible k-points): 10 s on 4 vCPUs (AMD EPYC).", "BoltzTraP2, band interpolation and search for valleys (21 atoms, 20 bands, 78 irreducible k-points): 3 s on 4 vCPUs (AMD EPYC).", "Together these used 19 vCPU-minutes."]}}